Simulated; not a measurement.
{"material": "amorphous SiO₂/largely crystalline HfO₂ with an oxide layer of Tb", "family": "dipole layers between amorphous silica and largely crystalline hafnia", "design": {"dopant": "Tb", "codopant": null, "share": 50}, "added_cations_1e14_per_cm2": {"Tb": 7.26}, "method": "Learned potentials made this structure. NEP89 quenched the two films, and PET-MAD relaxed them, and then, with every mass set to 25 u, melted the middle of the stack at 5000 K, held it at 3200 K for 4.5 ps, cooled it to 1400 K in 9 ps and then to 100 K, and relaxed it. r²SCAN in our DFT code at 500 eV (PAW, Γ point, dipole correction) then relaxed it for up to 12 steps, towards 0.12 eV/Å. Atoms tagged 0 stayed where the potentials put them, and those tagged 2 moved as one body. The undoped stacks' and crystalline oxides' values were calculated beforehand in our DFT code, with the same PAW files. A threshold shift is the vacuum step of a blank, which is the same stack with a layer of HfO₂, less this stack's. The learned potential is poor for open 4f shells, so it melted Y in place of Tb, and only the DFT relaxation tells the two apart. There Tb is trivalent, with its 4f electrons held in the core, so their levels are left out of the gap.", "check_against_measurements": "This method missed its check: for six elements, differences between mean shifts were 0.32 V off, where 0.25 was allowed and predicting no change gives 0.44. That supports a large change's direction, and not its size. The other quantities are unchecked. No measured shift was compared for Tb.", "limits": "There is no silicon channel, gate metal or fixed charge, and the layer was put at the interface by hand. The potentials have no explicit long-range electrostatics. PET-MAD's energies favour large dipoles more than r²SCAN's do, so it probably exaggerates differences between layers. The slab's free faces can set its gap. The melt's height is fixed by an assumed volume for each oxide, which the added thickness mostly repeats.", "note": "This is one small glass. Its step scatters from glass to glass by 0.6 to 1.2 V, depending on the layer, so only the mean of many is a prediction. A state's shares are as our DFT code divides it among the atoms, and another division would give other shares.", "caution": "Some of these results are doubtful; see the notes after them.", "zero_of_the_shifts": "The blank only adds HfO₂ to HfO₂, which should shift nothing, yet its vacuum step lies 0.26 ± 0.05 V from that of the stack with no layer, for an unknown cause. So the zero of these shifts is unsure by about that much, and those from the blank were mostly more negative than the measured ones.", "threshold_shift_of_all_cells_V": {"mean": -0.387, "standard_error": 0.08, "cells": 128, "mean_from_the_stack_with_no_layer": -0.123}, "r2SCAN": {"vacuum_step_hafnia_less_silica_eV": -0.88, "slab_gap_eV": 3.944, "highest_filled_state_shares": {"O": 0.95, "Si": 0.0, "Hf": 0.05, "Tb": 0.0}, "lowest_empty_state_shares": {"O": 0.53, "Si": 0.02, "Hf": 0.02, "Tb": 0.43}, "threshold_shift_V": -0.822, "largest_force_left_eV_per_angstrom": 0.077, "dopants": {"Tb": {"effective_coordination_number": 4.96, "oxygen_bond_angstrom": 2.267, "share_of_its_oxygens_on_Si": 0.67, "share_of_its_oxygens_on_Hf": 0.4}}, "Si_O_Si_bridges": 39, "oxygens_on_one_Si": 18, "O_O_bonds": 0}, "structure_from_the_learned_potentials": {"cell_angstrom": [10.5, 10.5, 29.0], "elements": "O O O O O Si Si Si Si O Si Si O O O O O O O O Si Si O O Si Si O O O O Si O O Si Si O O Si O O Si Si Si Si O Si O O O O O O Si Si O O O Si O O O O O Si O O O O O Si O O Hf O Hf Hf Hf Hf O O O O O O O O O O O Hf O O O O O O O O O O O O O O Hf Hf Hf O O O O O Hf Hf Hf O O O O O Hf Hf Hf Hf Hf Hf O Hf O Hf Hf O O O O O Hf Hf O O Hf O O O Tb Tb Tb Tb O Tb O Tb O O O O O O O Tb O O O Tb", "tags": "01101001111001001110010101100011110000111111101110000111000000000011100122111121112121122122212112121221121221212121121212212222112211112122211211111111111111111111", "positions_angstrom": [[1.5, 6.109, 8.458], [0.252, 2.237, 11.203], [0.597, 5.516, 11.938], [9.453, 1.032, 5.132], [0.16, 7.852, 12.854], [4.208, 8.184, 6.137], [9.647, 2.476, 5.926], [1.61, 5.475, 16.032], [0.852, 7.077, 11.591], [4.025, 9.174, 10.568], [8.128, 4.7, 9.308], [3.072, 6.487, 8.325], [7.533, 4.379, 7.828], [3.834, 8.503, 14.12], [8.498, 3.562, 5.513], [2.8, 2.696, 7.451], [2.154, 1.423, 9.686], [2.649, 2.523, 12.071], [5.154, 6.962, 11.817], [9.347, 2.106, 7.49], [7.524, 4.675, 6.241], [0.159, 1.19, 15.391], [7.769, 8.031, 7.57], [7.084, 2.133, 14.089], [6.704, 9.218, 7.6], [0.04, 6.651, 8.774], [7.301, 6.352, 12.884], [3.265, 4.152, 5.366], [8.193, 6.123, 5.857], [9.105, 8.671, 5.33], [1.759, 1.426, 11.235], [3.875, 2.838, 14.578], [9.209, 0.718, 9.643], [8.509, 2.431, 13.369], [9.963, 10.041, 5.643], [0.976, 9.902, 5.124], [5.645, 8.907, 6.415], [2.952, 1.328, 8.315], [5.344, 0.856, 11.05], [9.058, 3.945, 13.199], [6.362, 5.731, 11.683], [3.889, 7.627, 10.985], [9.208, 1.988, 10.642], [4.442, 4.129, 15.4], [9.518, 5.481, 9.124], [2.338, 2.895, 5.894], [8.337, 1.652, 11.951], [3.728, 6.601, 9.772], [7.167, 5.626, 10.25], [3.351, 7.867, 7.49], [0.69, 3.065, 5.762], [9.98, 10.101, 7.265], [4.397, 5.188, 6.004], [5.004, 10.329, 9.861], [6.027, 9.297, 9.091], [5.677, 4.296, 11.883], [5.934, 4.643, 5.801], [2.359, 10.478, 5.739], [3.961, 5.355, 7.573], [3.424, 9.337, 5.317], [2.252, 0.192, 7.371], [2.692, 1.472, 5.144], [4.458, 0.77, 8.579], [8.807, 7.499, 6.463], [10.143, 7.243, 7.326], [4.354, 6.725, 5.39], [0.244, 7.537, 10.143], [0.782, 4.845, 14.776], [8.53, 3.299, 10.009], [9.003, 0.622, 8.047], [7.481, 0.161, 7.617], [1.695, 0.032, 11.963], [3.907, 5.002, 23.448], [5.057, 3.251, 23.872], [8.057, 8.576, 19.701], [5.24, 3.18, 18.725], [9.983, 7.026, 17.422], [0.024, 10.169, 18.238], [10.306, 3.261, 23.876], [1.539, 10.214, 20.188], [4.259, 4.366, 19.86], [1.479, 3.217, 20.15], [2.614, 3.259, 23.823], [1.115, 4.947, 17.574], [5.377, 5.003, 22.059], [9.181, 3.54, 19.628], [6.607, 6.886, 20.187], [5.376, 8.504, 22.056], [10.303, 10.26, 23.871], [5.529, 10.361, 18.595], [7.861, 10.258, 23.822], [7.903, 8.508, 21.865], [5.378, 1.506, 22.054], [9.281, 10.211, 19.872], [2.612, 10.256, 23.819], [9.17, 6.875, 19.569], [3.191, 5.098, 15.862], [2.656, 1.511, 21.864], [5.737, 6.864, 16.49], [2.654, 8.51, 21.859], [9.977, 1.624, 18.525], [5.054, 10.255, 23.869], [5.051, 6.753, 23.871], [5.182, 0.509, 16.682], [5.372, 7.031, 18.431], [1.242, 10.261, 22.346], [2.48, 1.529, 19.597], [7.905, 5.007, 21.867], [10.302, 6.757, 23.872], [4.201, 8.921, 19.014], [7.86, 6.761, 23.822], [8.972, 5.236, 17.786], [6.495, 3.255, 22.347], [8.307, 1.64, 19.833], [1.245, 3.261, 22.348], [4.48, 1.336, 19.527], [8.48, 3.128, 16.417], [7.906, 1.51, 21.866], [6.769, 10.306, 20.254], [7.864, 3.258, 23.824], [2.446, 4.945, 19.554], [3.904, 8.504, 23.445], [9.155, 8.508, 23.45], [7.998, 5.177, 19.723], [6.491, 6.755, 22.347], [9.158, 5.007, 23.451], [2.61, 6.76, 23.815], [3.91, 1.504, 23.447], [1.479, 6.601, 20.287], [10.041, 3.436, 17.648], [6.493, 10.256, 22.346], [0.126, 8.51, 22.06], [9.09, 8.752, 17.749], [6.739, 3.205, 20.229], [6.629, 8.669, 18.243], [3.169, 2.865, 18.054], [9.158, 1.51, 23.451], [2.401, 8.292, 19.654], [0.128, 1.514, 22.06], [2.656, 5.005, 21.862], [1.24, 6.759, 22.344], [0.995, 8.342, 18.28], [6.994, 1.515, 18.282], [0.126, 5.009, 22.058], [9.395, 6.155, 13.693], [5.002, 2.431, 12.51], [0.902, 3.649, 12.996], [7.226, 5.074, 16.32], [0.781, 2.459, 16.202], [5.414, 7.221, 14.334], [6.415, 5.098, 18.386], [1.92, 9.154, 13.584], [5.372, 3.503, 16.621], [1.089, 7.002, 16.047], [5.49, 5.021, 14.574], [1.489, 0.343, 14.977], [9.583, 0.332, 16.247], [9.887, 1.734, 14.035], [3.418, 6.588, 18.67], [3.109, 1.446, 16.324], [2.445, 7.515, 11.79], [8.78, 6.625, 15.676], [1.947, 0.49, 17.884], [7.356, 1.298, 16.151]]}, "structure_after_r2SCAN": {"cell_angstrom": [10.5, 10.5, 29.0], "elements": "O O O O O Si Si Si Si O Si Si O O O O O O O O Si Si O O Si Si O O O O Si O O Si Si O O Si O O Si Si Si Si O Si O O O O O O Si Si O O O Si O O O O O Si O O O O O Si O O Hf O Hf Hf Hf Hf O O O O O O O O O O O Hf O O O O O O O O O O O O O O Hf Hf Hf O O O O O Hf Hf Hf O O O O O Hf Hf Hf Hf Hf Hf O Hf O Hf Hf O O O O O Hf Hf O O Hf O O O Tb Tb Tb Tb O Tb O Tb O O O O O O O Tb O O O Tb", "tags": "01101001111001001110010101100011110000111111101110000111000000000011100122111121112121122122212112121221121221212121121212212222112211112122211211111111111111111111", "positions_angstrom": [[1.5, 6.109, 8.458], [0.169, 2.257, 11.193], [0.614, 5.518, 11.933], [9.453, 1.032, 5.132], [0.067, 7.868, 12.796], [4.208, 8.184, 6.137], [9.647, 2.476, 5.926], [1.262, 5.68, 15.982], [0.811, 7.08, 11.579], [3.968, 9.2, 10.517], [8.102, 4.721, 9.31], [3.072, 6.487, 8.325], [7.533, 4.379, 7.828], [3.761, 8.719, 13.987], [8.498, 3.562, 5.513], [2.8, 2.696, 7.451], [2.103, 1.409, 9.655], [2.566, 2.516, 12.002], [5.096, 7.018, 11.787], [9.347, 2.106, 7.49], [7.524, 4.675, 6.241], [-0.08, 1.312, 15.358], [7.769, 8.031, 7.57], [6.875, 2.27, 13.992], [6.704, 9.218, 7.6], [0.035, 6.642, 8.77], [7.192, 6.356, 12.869], [3.265, 4.152, 5.366], [8.193, 6.123, 5.857], [9.105, 8.671, 5.33], [1.661, 1.433, 11.192], [3.365, 3.157, 14.448], [9.173, 0.716, 9.646], [8.326, 2.542, 13.29], [9.963, 10.041, 5.643], [0.976, 9.902, 5.124], [5.645, 8.907, 6.415], [2.952, 1.328, 8.315], [5.302, 0.862, 11.058], [8.929, 4.023, 13.091], [6.278, 5.763, 11.651], [3.819, 7.669, 10.974], [9.132, 1.999, 10.632], [4.037, 4.39, 15.284], [9.505, 5.48, 9.127], [2.338, 2.895, 5.894], [8.213, 1.683, 11.911], [3.694, 6.612, 9.78], [7.125, 5.652, 10.233], [3.351, 7.867, 7.49], [0.69, 3.065, 5.762], [9.98, 10.101, 7.265], [4.397, 5.188, 6.004], [4.989, 10.334, 9.86], [6.021, 9.301, 9.092], [5.562, 4.337, 11.802], [5.934, 4.643, 5.801], [2.359, 10.478, 5.739], [3.961, 5.355, 7.573], [3.424, 9.337, 5.317], [2.252, 0.192, 7.371], [2.692, 1.472, 5.144], [4.458, 0.77, 8.579], [8.807, 7.499, 6.463], [10.143, 7.243, 7.326], [4.354, 6.725, 5.39], [0.219, 7.541, 10.124], [0.463, 4.941, 14.774], [8.474, 3.307, 9.987], [9.003, 0.622, 8.047], [7.481, 0.161, 7.617], [1.559, 0.046, 11.932], [3.485, 5.182, 23.341], [4.635, 3.431, 23.766], [7.652, 8.762, 19.607], [4.851, 3.387, 18.615], [9.588, 7.218, 17.323], [-0.331, 10.343, 18.208], [9.885, 3.44, 23.77], [1.122, 10.388, 20.07], [3.913, 4.6, 19.75], [1.068, 3.41, 20.035], [2.193, 3.438, 23.716], [0.756, 5.172, 17.509], [4.956, 5.182, 21.952], [8.774, 3.712, 19.53], [6.191, 7.048, 20.07], [4.955, 8.684, 21.949], [9.882, 10.439, 23.764], [5.139, 10.537, 18.474], [7.44, 10.438, 23.715], [7.482, 8.687, 21.758], [4.956, 1.685, 21.947], [8.875, 10.388, 19.809], [2.19, 10.435, 23.712], [8.754, 7.055, 19.471], [2.854, 5.395, 15.819], [2.234, 1.69, 21.757], [5.418, 7.016, 16.406], [2.233, 8.689, 21.752], [9.592, 1.794, 18.448], [4.632, 10.434, 23.762], [4.63, 6.932, 23.764], [4.859, 0.685, 16.548], [4.982, 7.206, 18.32], [0.821, 10.44, 22.239], [2.089, 1.721, 19.508], [7.484, 5.186, 21.76], [9.881, 6.936, 23.766], [3.822, 9.088, 18.892], [7.439, 6.94, 23.715], [8.618, 5.406, 17.687], [6.074, 3.434, 22.24], [7.905, 1.81, 19.738], [0.824, 3.44, 22.241], [4.081, 1.516, 19.388], [8.15, 3.262, 16.356], [7.485, 1.69, 21.759], [6.352, 10.489, 20.143], [7.442, 3.438, 23.717], [2.08, 5.13, 19.469], [3.483, 8.683, 23.338], [8.733, 8.687, 23.343], [7.604, 5.35, 19.62], [6.07, 6.934, 22.24], [8.736, 5.186, 23.344], [2.189, 6.939, 23.708], [3.488, 1.684, 23.34], [1.084, 6.786, 20.175], [9.697, 3.611, 17.587], [6.072, 10.435, 22.24], [-0.295, 8.689, 21.953], [8.708, 8.941, 17.686], [6.331, 3.374, 20.124], [6.241, 8.848, 18.133], [2.775, 3.109, 17.996], [8.737, 1.689, 23.344], [2.021, 8.459, 19.541], [-0.294, 1.693, 21.953], [2.234, 5.184, 21.755], [0.819, 6.938, 22.237], [0.633, 8.514, 18.146], [6.62, 1.686, 18.171], [-0.295, 5.188, 21.951], [9.29, 6.231, 13.7], [4.848, 2.491, 12.468], [0.848, 3.662, 13.036], [6.878, 5.199, 16.198], [0.464, 2.613, 16.164], [5.351, 7.431, 14.241], [6.053, 5.24, 18.259], [1.753, 9.225, 13.608], [4.932, 3.686, 16.485], [0.686, 7.191, 15.885], [5.122, 5.229, 14.449], [1.272, 0.513, 14.922], [9.337, 0.442, 16.189], [9.654, 1.826, 14.004], [3.02, 6.777, 18.56], [2.815, 1.685, 16.26], [2.386, 7.562, 11.783], [8.402, 6.82, 15.59], [1.587, 0.694, 17.8], [7.114, 1.378, 16.07]]}, "notes_on_the_results": {"known_limit": "Where our DFT code holds a lanthanide's 4f shell in the core, it uses pslibrary's PAW files with an added f projector. That projector was set by agreement with VASP, so a repeat in VASP isn't wholly independent. "}, "run_times": ["melt and quench of 2 cells with the learned potential PET-MAD, 64 runs (164 atoms): 2,140 to 5,360 s each on 4 vCPUs (AMD EPYC, Intel Xeon).", "r²SCAN relaxation in our DFT code, 128 runs (164 atoms): 125 to 1,209 s each on 16 vCPUs (AMD EPYC, Intel Xeon).", "HSE06 single point in our DFT code, 4 runs (164 atoms): 485 to 1,834 s each on 16 vCPUs (AMD EPYC, Intel Xeon)."]}